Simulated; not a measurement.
{"film": "amorphous Zn₂SiO₄", "guest": "Pb", "charge": "+2", "method": "Plane-wave PAW DFT in our DFT code, at Γ, in fixed periodic cells with one added atom of the guest. Many starts were proposed by a learned potential, and r²SCAN found every structure here, with a cutoff of 330 eV, coarse grids and a held total spin. Energies are single points at those structures, with a free spin and the program's search for lower electronic states, in r²SCAN, r²SCAN+rVV10 and PBEsol at 570 eV, and in HSE06 and DD-PBE0 at 510 eV. (The cutoffs are smooth, and the program's warnings quote their upper ends, 10% higher.) Another method may prefer another site, spin or path than r²SCAN's. DD-PBE0 is PBE0 with 1/ε∞ of exact exchange, here 0.32. A full shell with a wide gap was tested for a magnetic state only in r²SCAN. There is no spin–orbit coupling, and no thermal or zero-point term. A cell's highest filled and lowest empty Kohn–Sham levels are given where they lie at the guest, shifted for its images, which can put them outside the gap.", "cells": "The film is modelled by 5 periodic cells, with no surface, which were chosen from 8 for a low energy and a wide gap. They were quenched from the melt, with springs to keep hot anions from pairing: 5 by the learned potential NEP89, under 1 GPa, at a median of about 8 K/ps. The learned potential PET-MAD-S 1.6 then annealed each briefly and kept whichever of 320 or more local disturbances lowered it, and r²SCAN+rVV10 relaxed it to zero stress. This record uses 2 of them.", "check_against_measurements": "This film and charge haven't been checked. In the method's main check, which it missed, singly charged ions' barriers in SiO₂ and As₂Se₃ were about a quarter too low. Six looser comparisons were from 56% too low to 31% too high, and four disputed or doubtful measurements were missed by factors of 2 to 9.", "known_errors": "Cells' barriers scatter by a median 21% of their mean. A missed chain leaves a barrier too high, and a missed site too low. Searched twice as hard from another seed, 11 barriers under 2.8 eV moved by a mean of 7% (37% at worst). Higher ones are usually too high: 11 moved by a mean of 12% (39% at worst), mostly downwards. The RPA, at r²SCAN's structures, differed from 113 full shells' barriers by a mean of 4%, and VASP's r²SCAN from 14 barriers by 1%. In cells four times as large, 9 barriers at charge +1 moved by a mean of 1.4%, and 3 other saddles weren't found again. Real films have rarer and deeper traps, and other defects, than a few small cells do.", "film_alone": {"atoms_in_a_cell": {"O": 64, "Si": 16, "Zn": 32}, "density_g_per_cm3": 4.56, "r²SCAN_permittivity_at_Γ_as_a_median_of_three_cells": {"static": 9.92, "optical": 3.15}, "gap_at_Γ_eV": {"r²SCAN": 2.85, "r²SCAN+rVV10": 2.79, "PBEsol": 2.27, "HSE06": 4.15, "DD-PBE0": 5.62}}, "definitions": "A cell's barrier is the highest top on the lowest chain of hops found that takes the guest from its lowest site to a site at least 10 Å away, and counts from the lowest site. The search, in r²SCAN, pulled the guest from the low sites in many directions, ran elastic bands between some of them, converged the saddles that mattered, and relaxed to both sides of each. The other methods were run only at the first site and r²SCAN's one or two highest tops, so they can miss their own highest. It's that atom's own barrier, with no field and no other defect. The charge is the whole cell's, and the barrier has no correction for its images. The film's strain energy is that of its atoms as they stand, with the guest taken away, over the untouched film. Its lasting change compares the last site with the first, each emptied and relaxed. Two of the film's atoms count as bonded up to 0.33 Å over their covalent radii's sum, unless both are Si, Ge, B or P and they share two or more N, O or C neighbours. A bond is listed as broken or made only if their distance also changes by over 0.5 Å, and a metal's contacts with metals, Si or Ge aren't listed.", "this_charge's_mean_energy_over_the_stablest_at_mid-gap_eV": {"r²SCAN": 0.0, "HSE06": 0.0}, "mean_barrier_eV": {"r²SCAN": 2.95, "r²SCAN+rVV10": 2.92, "PBEsol": 2.66, "HSE06": 3.08, "DD-PBE0": 3.15}, "methods_spread_percent_of_r²SCAN's": 17, "methods_agree_on_the_cells'_order": true, "rates": {"about": "log₁₀ of the rate a second of such a move, from each method's mean barrier, with an assumed prefactor of 10¹³ a second, no field, and the film and the charge unchanged. An error of 0.2 eV is 1.5 powers of ten at 400 °C.", "100 °C": {"r²SCAN": -26.8, "r²SCAN+rVV10": -26.4, "PBEsol": -22.9, "HSE06": -28.6, "DD-PBE0": -29.5, "r²SCAN's_slowest_and_fastest_cells": [-30.9, -22.8]}, "400 °C": {"r²SCAN": -9.1, "r²SCAN+rVV10": -8.9, "PBEsol": -6.9, "HSE06": -10.1, "DD-PBE0": -10.6, "r²SCAN's_slowest_and_fastest_cells": [-11.4, -6.9]}}, "by_cell": {"cell 1": {"search": "10 paths that a learned potential proposed, 531 pulls (4 of them drawing together atoms of the film that had lost a bond) and 18 bands met 245 sites and 59 converged saddles, in 22,769 force calls, of which the last 7,484 gained little or nothing. It had gone on from a lower site that was found after it first ended.", "barrier_eV": {"r²SCAN": 3.25, "r²SCAN+rVV10": 3.22, "PBEsol": 2.99, "HSE06": 3.4, "DD-PBE0": 3.52}, "r²SCAN": {"lowest_site": {"film's_bonds_changed": {"broken": {"Zn–O": 7, "Si–O": 1}, "made": {"Zn–O": 5, "Si–O": 1}}, "neighbours_Å": "O 2.28, O 2.39, O 2.64", "guest's_Bader_charge_e": 1.49, "cell's_moment_μB": 0, "film's_strain_energy_eV": 1.76, "atoms_within_3.6_Å_of_the_guest_xyz": "O 1.39 1.49 -1.03; O -1.16 0.69 -1.97; O -2.44 0.31 0.96; O 2.42 -1.01 0.95; O -0.23 -1.25 2.51; O 1.89 -1.33 -1.61; O 0.69 -2.77 0.28; Si 2.11 -2.09 -0.21; Zn -2.81 0.29 -1.05; Si -2.21 1.78 1.64; O -0.85 -2.64 -1.82; O -1.86 2.75 0.36; O -1.00 1.66 2.73; Zn 2.55 0.40 -2.22; Zn 1.76 -1.26 2.76"}, "highest_top": {"distance_from_the_lowest_site_Å": 4.6, "film's_bonds_changed_since_then": {"broken": {"Zn–O": 12, "Si–O": 1}, "made": {"Zn–O": 12, "Si–O": 1}}, "neighbours_Å": "O 2.26, O 2.42, O 2.58, O 2.66, O 2.72", "guest's_Bader_charge_e": 1.45, "cell's_moment_μB": 0, "film's_strain_energy_eV": 4.1, "atoms_within_3.6_Å_of_the_guest_xyz": "O -0.50 0.35 2.17; O 0.87 -2.20 -0.52; O -0.96 -1.17 -2.09; O 2.34 0.66 1.06; O -1.99 1.82 -0.34; O 0.17 2.00 -1.93; O -2.36 -1.68 0.41; Si 0.36 -2.12 -2.06; Zn 1.34 0.09 2.71; Zn -0.84 0.58 -2.95; Zn -3.12 0.20 0.34; Si -1.00 2.82 -1.16; Zn 2.53 -2.05 0.33; Zn 2.94 1.63 -0.67; O 1.88 -1.70 2.38; Si -1.77 1.02 2.91; O 1.56 -1.39 -2.93"}, "hops": [{"top_eV": 1.58, "neighbours_at_the_top_Å": "O 2.27, O 2.42, O 2.68, Zn 3.21", "next_site_eV": 0.75, "neighbours_there_Å": "O 2.33, O 2.45, O 2.58, O 2.60", "guest_moves_Å": 1.6, "film's_largest_move_Å": 2.7, "lesser_sites_passed": 2}, {"top_eV": 1.54, "neighbours_at_the_top_Å": "O 2.34, O 2.40, O 2.42, O 2.68", "next_site_eV": 0.97, "neighbours_there_Å": "O 2.33, O 2.35, O 2.42", "guest_moves_Å": 0.7, "film's_largest_move_Å": 1.2, "lesser_sites_passed": 1}, {"top_eV": 3.25, "neighbours_at_the_top_Å": "O 2.26, O 2.42, O 2.58, O 2.66, O 2.72", "next_site_eV": 1.37, "neighbours_there_Å": "O 2.29, O 2.42, O 2.46, O 2.52, O 2.60, O 2.66", "guest_moves_Å": 4.3, "film's_largest_move_Å": 2.4, "lesser_sites_passed": 4}, {"top_eV": 1.92, "neighbours_at_the_top_Å": "O 2.14, O 2.39, O 2.42", "next_site_eV": 0.87, "neighbours_there_Å": "O 2.20, O 2.32, O 2.34, O 2.68", "guest_moves_Å": 2.5, "film's_largest_move_Å": 1.8, "lesser_sites_passed": 4}, {"top_eV": 2.28, "neighbours_at_the_top_Å": "O 2.40, O 2.41, O 2.42, O 2.44, O 2.71, Zn 3.05", "next_site_eV": 1.78, "neighbours_there_Å": "O 2.34, O 2.38, O 2.43, O 2.45, O 2.68", "guest_moves_Å": 2.6, "film's_largest_move_Å": 3.0, "lesser_sites_passed": 4}, {"top_eV": 3.0, "neighbours_at_the_top_Å": "O 2.30, O 2.40, O 2.45, O 2.65", "next_site_eV": 2.8, "neighbours_there_Å": "O 2.31, O 2.37, O 2.42, O 2.58, O 2.60, O 2.72", "guest_moves_Å": 2.4, "film's_largest_move_Å": 1.9, "lesser_sites_passed": 2}], "film's_bonds_changed_at_the_end": {"broken": {"Zn–O": 12, "Si–O": 1}, "made": {"Zn–O": 10, "Si–O": 1}}, "lasting_change_in_the_film_eV": 0.37}}, "cell 2": {"search": "6 paths that a learned potential proposed, 1136 pulls and 24 bands met 401 sites and 90 converged saddles, in 46,572 force calls, of which the last 7,812 gained little or nothing. It had gone on from a lower site that was found after it first ended.", "barrier_eV": {"r²SCAN": 2.65, "r²SCAN+rVV10": 2.62, "PBEsol": 2.33, "HSE06": 2.76, "DD-PBE0": 2.77}, "r²SCAN": {"lowest_site": {"film's_bonds_changed": {"broken": {"Zn–O": 20}, "made": {"Zn–O": 20}}, "neighbours_Å": "O 2.34, O 2.39, O 2.42, O 2.56", "guest's_Bader_charge_e": 1.49, "cell's_moment_μB": 0, "film's_strain_energy_eV": 1.91, "atoms_within_3.6_Å_of_the_guest_xyz": "O -1.11 -1.95 0.67; O -2.24 0.55 -0.65; O -0.57 0.99 2.13; O 1.59 -1.46 1.37; O -1.13 -1.91 -2.27; O 2.87 -0.96 -0.95; Si 2.98 -1.00 0.67; Zn -2.18 0.11 2.61; O 2.00 2.25 -1.71; Zn -1.15 -3.21 -0.83; Zn -2.26 0.76 -2.62"}, "highest_top": {"distance_from_the_lowest_site_Å": 4.9, "film's_bonds_changed_since_then": {"broken": {"Zn–O": 5}, "made": {"Zn–O": 6}}, "neighbours_Å": "O 2.17, O 2.48, O 2.58, O 2.58", "guest's_Bader_charge_e": 1.42, "cell's_moment_μB": 0, "film's_strain_energy_eV": 2.97, "atoms_within_3.6_Å_of_the_guest_xyz": "O -0.52 -0.76 -1.96; O 2.02 0.46 -1.36; O 0.47 -1.78 1.81; O -0.54 2.47 0.50; O 1.62 1.56 1.74; Si 0.15 2.27 2.00; O -0.69 1.08 2.76; Si -1.31 -2.16 -1.72; Zn 1.52 -0.23 2.70; O -2.44 -1.92 -0.58; O 2.69 -1.77 -0.10; Zn 0.13 3.03 -1.25; Zn 1.18 -3.07 0.36; Zn 0.91 -0.28 -3.22; O -0.18 -3.19 -1.08; Si 2.86 -0.99 -1.52; Zn -2.49 0.31 2.33; O -0.08 2.05 -2.95; O -2.19 -1.58 2.37"}, "hops": [{"top_eV": 2.65, "neighbours_at_the_top_Å": "O 2.17, O 2.48, O 2.58, O 2.58", "next_site_eV": 1.55, "neighbours_there_Å": "O 2.15, O 2.54, O 2.57, O 2.61", "guest_moves_Å": 5.0, "film's_largest_move_Å": 3.7, "lesser_sites_passed": 3}, {"top_eV": 1.94, "neighbours_at_the_top_Å": "O 2.19, O 2.47, O 2.48, Zn 2.86", "next_site_eV": 1.06, "neighbours_there_Å": "O 2.39, O 2.43, O 2.47, O 2.50, Zn 2.89", "guest_moves_Å": 2.0, "film's_largest_move_Å": 2.8, "lesser_sites_passed": 2}, {"top_eV": 1.51, "neighbours_at_the_top_Å": "O 2.25, O 2.42, O 2.68, O 2.69, Zn 2.94", "next_site_eV": 0.26, "neighbours_there_Å": "O 2.22, O 2.32, O 2.32, Zn 3.03", "guest_moves_Å": 1.9, "film's_largest_move_Å": 2.8, "lesser_sites_passed": 1}, {"top_eV": 2.32, "neighbours_at_the_top_Å": "O 2.17, O 2.31, O 2.48, O 2.54", "next_site_eV": 1.96, "neighbours_there_Å": "O 2.20, O 2.22, O 2.46, O 2.64", "guest_moves_Å": 4.0, "film's_largest_move_Å": 4.5, "lesser_sites_passed": 5}, {"top_eV": 2.63, "neighbours_at_the_top_Å": "O 2.21, O 2.37, O 2.50, O 2.54, O 2.61", "next_site_eV": 0.39, "neighbours_there_Å": "O 2.34, O 2.44, O 2.46, O 2.68", "guest_moves_Å": 4.6, "film's_largest_move_Å": 2.5, "lesser_sites_passed": 4}, {"top_eV": 2.48, "neighbours_at_the_top_Å": "O 2.19, O 2.29, O 2.51, Zn 2.79", "next_site_eV": 0.49, "neighbours_there_Å": "O 2.28, O 2.33, O 2.33, Zn 3.20", "guest_moves_Å": 4.4, "film's_largest_move_Å": 1.1}], "film's_bonds_changed_at_the_end": {"broken": {"Zn–O": 12}, "made": {"Zn–O": 12}}, "lasting_change_in_the_film_eV": -0.52}}}, "doubts": ["Some of these results are doubtful; see the notes after them."], "notes_on_the_results": {"doubts": ["In the single step over the highest top in cell 2, one of the film's atoms moves 2.1 Å, and the guest only 0.3 Å. That may be what frees the guest, or a lower chain may avoid it."]}, "run_times": ["further relaxations at one charge, in r²SCAN at the searches' cutoff, in our DFT code, 2 runs (113 atoms): 73 to 74 s each on one H100.", "a stretch of the search for hops, in r²SCAN at the searches' cutoff, in our DFT code, 9 runs (113 atoms): 318 to 2,255 s each on one H100.", "searches for saddles and their ends with a learned potential, and not DFT, 8 runs (113 atoms): 255 to 538 s each on one shared H100.", "saddles from proposed paths, in r²SCAN at the searches' cutoff, in our DFT code, 4 runs (113 atoms): 41 to 129 s each on one H100.", "bands that could complete a lower chain, in r²SCAN at the searches' cutoff, in our DFT code (113 atoms): 24 s on one H100.", "relaxations of the film with the guest taken out, in r²SCAN at the searches' cutoff, in our DFT code, 4 runs (112 atoms): 207 to 671 s each on 4 vCPUs (AMD EPYC 9755).", "single points in r²SCAN, with the search for lower states, in our DFT code, 10 runs (112 to 113 atoms): 129 to 478 s each on 8 vCPUs (AMD EPYC 9755).", "single points in r²SCAN, then r²SCAN+rVV10, then PBEsol, with the search for lower states, in our DFT code, 5 runs (113 atoms): 79 to 133 s each on 8 vCPUs (AMD EPYC 9755).", "single points in HSE06, then DD-PBE0, with the search for lower states, in our DFT code, 5 runs (113 atoms): 16 to 20 s each on one H100."]}